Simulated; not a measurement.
{"formula": "LiTl2GaI4", "space_group": "P2/m", "property": "orbital make-up of the electronic states", "method": {"name": "r²SCAN+rVV10, with Löwdin's projections of the states", "program": "our DFT code", "known_error": "In our tests on 61 crystals, our DFT code and VASP agreed within 0.05 eV on a centre and 1 point on a share nine times in ten, but another choice of orbitals often changes a share by 10 to 60% of itself, and typically moves a centre by 0.1 eV, or by 0.3 for an early metal's d and 0.7 for a metal's p."}, "notes": ["Our DFT code projects the states on free atoms' orbitals, made orthogonal by Löwdin's method, and our own script averages over energy, so counts and shares are approximate.", "A shell's centre is the mean energy of the middle 80% of its filled states, over all its element's atoms, and its marks are the means around their 10% and 90% points. Its count includes its share of the bonds, so a formally empty shell has one too.", "Energies are from the valence-band top, and states are counted down to −17 eV. A shell may have gaps between its marks, so its centre is a mean and needn't be a level. Weight in a distant band can pull a mark far out, and the centre too.", "The shares of the highest filled and the lowest empty state are means over any states that are degenerate with them. Those within 0.3 eV can differ, since a flatter band nearby can outweigh that state.", "The rest of the states lies in shells that aren't named, such as most elements' outer s, or in no orbital, as between the atoms. Most metals' empty p shells aren't projected on, so their neighbours' counts and shares take in part of that weight.", "These states are calculated without spin–orbit coupling, which would split I 5p and Tl 6p.", "The remaining notes are on the crystal's structure and ground state.", "Without spin–orbit coupling, the gap in r²SCAN+rVV10 of a halide of Tl or Pb is typically about 10% too narrow.", "With spin–orbit coupling a gap in r²SCAN+rVV10 is usually too narrow, so it needn't be nearer the real one than the gap without."], "structure": {"cell": {"a": 7.992, "b": 4.583, "c": 8.3, "beta": 108.37}, "sites": [["Li", "1a", 0, 0, 0], ["Tl", "1f", 0, 0.5, 0.5], ["Tl", "1g", 0.5, 0, 0.5], ["Ga", "1e", 0.5, 0.5, 0], ["I", "2m", 0.247, 0, 0.7793], ["I", "2n", 0.2274, 0.5, 0.2149]], "relaxed_in": "r²SCAN+rVV10", "starting_structure": "a calculated one from the Alexandria database"}, "values": {"filled_shells": {"Tl 6s": {"electrons_per_atom": 2.0, "centre_eV": -5.02, "lower_mark_eV": -6.0, "upper_mark_eV": -1.5}, "Tl 6p": {"electrons_per_atom": 1.0, "centre_eV": null, "lower_mark_eV": null, "upper_mark_eV": -1.7}, "Ga 4s": {"electrons_per_atom": 1.9, "centre_eV": -3.79, "lower_mark_eV": -5.8, "upper_mark_eV": -0.6}, "Ga 4p": {"electrons_per_atom": 1.1, "centre_eV": null, "lower_mark_eV": null, "upper_mark_eV": -2.0}, "I 5p": {"electrons_per_atom": 5.3, "centre_eV": -2.59, "lower_mark_eV": -4.4, "upper_mark_eV": -1.4}}, "shares_within_0.3_eV_of_the_valence_band_top_percent": {"I 5p": 54, "Ga 4s": 27, "Tl 6s": 13, "Tl 6p": 3, "Ga 4p": 1, "the rest": 2}, "shares_within_0.3_eV_of_the_conduction_band_bottom_percent": {"Tl 6p": 57, "Ga 4p": 19, "I 5p": 8, "the rest": 15}, "shares_of_the_highest_filled_state_percent": {"I 5p": 56, "Ga 4s": 28, "Tl 6s": 15, "the rest": 1}, "shares_of_the_lowest_empty_state_percent": {"Tl 6p": 53, "Ga 4p": 28, "I 5p": 2, "the rest": 17}}, "ground_state": {"method": "r²SCAN+rVV10", "program": "our DFT code", "energy_above_hull_meV_per_atom": 73, "magnetic_order": "none"}, "notes_on_the_results": {"notes": ["Part of Tl 6p lies far down, among the s bands, which pull its lower mark down to −12.8 eV, and can pull its centre too, which comes out at −4.41 eV, so neither is given as a value.", "Part of Ga 4p lies far down, among the s bands, which pull its lower mark down to −12.9 eV, and can pull its centre too, which comes out at −4.37 eV, so neither is given as a value."]}, "run_times": {"this_property": ["Our DFT code, r²SCAN+rVV10 single point with density of states (8 atoms, 96 k-points, 672-point k-mesh for the density of states): 46 s on 16 vCPUs (Intel Xeon)."]}}